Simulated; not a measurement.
{"formula": "CuMnTe2", "space_group": "P-4m2", "property": "plasma frequency and Fermi velocity", "method": {"name": "r²SCAN+rVV10", "program": "The DFT code and BoltzTraP2 26.3.1", "known_error": "In our tests on 28 metals, its plasma frequencies missed the measured ones by 13% in the median and were mostly too high, most of all in the magnets Fe and FeSn, at 1.7 and 2.6 times the measured."}, "notes": ["BoltzTraP2 interpolated the bands from 432 irreducible k-points. The sums over the Fermi surface are at 300 K, without spin–orbit coupling. The plasma frequency is Drude's, unscreened. All electrons are taken to have one mean free path λ, which isn't calculated. Correlations that make electrons heavier are left out.", "These are the figures of the magnetic order that is given, and can change much with that order.", "The remaining notes are on the crystal's structure and ground state.", "r²SCAN+rVV10 can give a metal moments that are too large, or that the real one lacks, and can choose the wrong order."], "caution": "The crystal's structure or ground state is in some doubt; see the notes after the results.", "structure": {"cell": {"a": 4.25, "c": 6.037}, "sites": [["Cu", "1a", 0, 0, 0], ["Mn", "1c", 0.5, 0.5, 0.5], ["Te", "2g", 0, 0.5, 0.2333]], "relaxed_in": "r²SCAN+rVV10", "starting_structure": "a calculated one from the Alexandria database"}, "values": {"plasma_frequency_eV": 3.58, "rms_fermi_velocity_1e5_m_per_s": 5.94, "resistivity_times_mean_free_path_1e-16_ohm_m2": 24.2, "lowest_plasma_frequency_eV": 3.26, "highest_plasma_frequency_eV": 3.74, "resistivity_times_mean_free_path_along_best_axis_1e-16_ohm_m2": 22.1, "resistivity_times_mean_free_path_along_worst_axis_1e-16_ohm_m2": 29.9, "spin_polarisation_of_current_percent": 100}, "ground_state": {"method": "r²SCAN+rVV10", "program": "dft", "energy_above_hull_meV_per_atom": 71, "magnetic_order": "ferromagnetic"}, "notes_on_the_results": {"notes": ["The plasma frequency is 3.74 eV in the ab plane and 3.26 along c, with a root mean square of 3.58.", "The resistivity times λ is 22.1 × 10⁻¹⁶ Ω m² in the ab plane and 29.9 along c, with a harmonic mean of 24.2.", "The mean plasma frequency is 3.58 eV for the majority spin and 0.00 eV for the minority spin, which add in squares. In these sums the two spins have 0.38 and 0.00 states per eV and atom. With one relaxation time, the current's spin polarisation is 100%, in favour of the majority spin.", "The remaining notes are on the crystal's structure and ground state.", "The Mn ions lie on a symmetry axis and, by a rough count from the net moment, may have their d level partly filled, and no run started from a Jahn–Teller distortion that alternates from ion to ion. So r²SCAN+rVV10 could have missed a gap that needs such a distortion, or an order of the orbitals or charges."]}, "run_times": {"this_property": ["r²SCAN+rVV10 single point with band energies, 5 runs (4 atoms, 1,936 k-points, spin-polarised): from 13 s (bands at 75 k-points) to 27 s (bands at 320 k-points) on 16 vCPUs (AMD EPYC), summing to 1.7 min.", "BoltzTraP2, band interpolation and Boltzmann transport, 3 runs (4 atoms, 6 bands): from 6 s (75 irreducible k-points) to 6 s (432 irreducible k-points) on 4 vCPUs (AMD EPYC), summing to 18 s.", "Together these used 28 vCPU-minutes."]}}